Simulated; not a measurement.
{"formula": "LuFe2O4", "space_group": "R-3m", "property": "relaxed structure and ground state", "method": {"name": "r²SCAN", "program": "dft", "in_general": "The crystal is relaxed with density functional theory in a plane-wave PAW code, using r²SCAN, a meta-GGA functional, with spin. DFT starts from a learned potential's guess (PET-MAD or PET-OMat) where that lies near the starting structure, and from the starting structure too where the guess goes far. A few collinear magnetic orders are tried wherever a moment survives, and the relaxation keeps the starting symmetry unless such an order lowers it. All this is at 0 K, for perfectly ordered crystals, without zero-point energy, spin–orbit coupling, a Hubbard U or long-range dispersion forces."}, "caution": "Some of these results are doubtful; see the notes after them.", "values": {"volume_Å3_per_atom": 12.04, "density_g_per_cm3": 6.91, "formation_energy_eV_per_atom": -2.355, "cohesive_energy_eV_per_atom": 5.93, "band_gap_eV": 0.46, "least_direct_gap_eV": 0.46, "magnetic_order": "antiferromagnetic", "net_spin_moment_μB_per_formula_unit": 0.0, "largest_atomic_spin_moment_μB": 3.55}, "structure": {"cell": {"a": 3.419, "c": 24.977}, "sites": [["Lu", "3a", 0, 0, 0], ["Fe", "6c", 0, 0, 0.2128], ["O", "6c", 0, 0, 0.1273], ["O", "6c", 0, 0, 0.2916]], "relaxed_in": "r²SCAN", "starting_structure": "a calculated one from the Materials Project", "before_relaxation": {"space_group": "R-3m", "cell": {"a": 3.471, "c": 25.368}, "sites": [["Lu", "3a", 0, 0, 0], ["Fe", "6c", 0, 0, 0.2143], ["O", "6c", 0, 0, 0.1284], ["O", "6c", 0, 0, 0.293]]}}, "notes_on_the_results": {"notes": ["Relaxed LuFe₂O₄: space group R-3m, 7 atoms in the primitive cell, 12.04 Å³ per atom, 6.91 g/cm³", "Neighbours: Lu has 6 O at 2.23 Å [LuO₆ octahedron, angles 80 to 100°]. Fe has 5 O (1 at 1.97, 3 at 1.98 and 1 at 2.13 Å) [FeO₅ trigonal bipyramid]. O1 has 4 Fe (3 at 1.98 and 1 at 2.13 Å). O2 has 1 Fe at 1.97 Å and 3 Lu at 2.23 Å. The shortest Fe–Fe distance is 3.03 Å, Lu–Lu 3.42 Å and Lu–Fe 3.60 Å.", "Formation energy: −2.355 eV per atom, from hcp Lu (space group P6_3/mmc, ferromagnetic in r²SCAN, unlike the real metal; the moments lower it by about 25 meV per atom), ferromagnetic bcc Fe (space group Im-3m) and O₂ molecules.", "Magnetism: undecided, since the states that were compared may fill their orbitals differently. The results here are for the one that ends lowest, which is antiferromagnetic, with no net moment. Spins are opposed in 1/3 of the Fe–Fe pairs at 3.03 Å and in 2/3 at 3.42 Å. The moments within atomic spheres, whose radii are about 0.4 of each atom's shortest bond and so grow with it, are Fe ±3.55, O1 ±0.14, O2 ±0.09 μB.", "This is the lowest state found from 11 collinear starts. On the structure relaxed from parallel spins, rougher runs with fewer k-points give the states these energies in meV per Fe, by the share of Fe–Fe pairs that are opposed: this order (1/3 at 3.04 Å, 2/3 at 4.59 Å and 2/3 at 6.31 Å), −58; 1/3 at 3.04 Å, 2/3 at 4.59 Å and 1/3 at 6.31 Å, −58; 1/3 at 3.04 Å, all at 4.59 Å and 1/3 at 6.31 Å, −54; 1/3 at 3.04 Å, all at 4.59 Å and 2/3 at 6.31 Å, −53; parallel, 0; all at 3.04 Å, all at 4.59 Å and all at 6.31 Å, +58. With each relaxed and with the full k-points, this state lies 73 meV per Fe below parallel spins. The list leaves out further states, from −23 up. In the list, the states at −54, −53, 0 and +58 are metals.", "This order drops a symmetry axis through the Fe ions, whose partly filled d level can then take a filling of its orbitals that parallel spins may have missed. So its difference from parallel spins may not be a coupling of the spins and isn't counted as one, and the order is in doubt.", "This order strains the crystal by up to 0.9% and shifts atoms by up to 0.09 Å, which is averaged out in the structure above.", "Band gap (r²SCAN): 0.46 eV, direct. That is in the zone of the magnetic cell, which is 4 times as large as the crystal's primitive cell and folds its bands."], "on_the_method": {"caveats": ["This order drops a symmetry axis through the Fe ions, whose partly filled d level can then take a filling of its orbitals that parallel spins may have missed. So its difference from parallel spins may not be a coupling of the spins and isn't counted as one, and the order is in doubt."]}}, "run_times": {"this_calculation": ["r²SCAN single point, 8 runs: from 5 s (7 atoms, 121 k-points, spin-polarised) to 26 s (7 atoms, 1,058 k-points, spin-polarised) on 4 vCPUs, summing to 88 s.", "r²SCAN single point, 10 runs (spin-polarised): from 4 s (14 atoms, 196 k-points, light settings) to 60 s (28 atoms, 392 k-points) on 16 vCPUs, summing to 2.6 min.", "r²SCAN relaxation, 4 runs (spin-polarised): from 14 s (7 atoms, 578 k-points, 6 steps) to 21 s (14 atoms, 240 k-points, 6 steps) on 16 vCPUs, summing to 72 s.", "r²SCAN single point, 2 runs (spin-polarised, light settings): 38 s (7 atoms, 338 k-points) and 50 s (14 atoms, 169 k-points) on 4 vCPUs.", "r²SCAN single point with band energies, 3 runs (28 atoms, 392 k-points, spin-polarised): from 37 s (bands at 17 k-points) to 68 s (bands at 150 k-points) on 16 vCPUs (AMD EPYC), summing to 2.5 min.", "Together these used 1.9 vCPU-hours."]}}